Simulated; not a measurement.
{"formula": "PrPtAl", "space_group": "Pnma", "property": "plasma frequency and Fermi velocity", "method": {"name": "r²SCAN", "program": "Our DFT code and BoltzTraP2 26.3.1", "known_error": "In our tests on 28 metals, its plasma frequencies missed the measured ones by 13% in the median and were mostly too high, most of all in the magnets Fe and FeSn, at 1.7 and 2.6 times the measured."}, "notes": ["BoltzTraP2 interpolated the bands from 959 irreducible k-points. The sums over the Fermi surface are at 300 K, without spin–orbit coupling. The plasma frequency is Drude's, unscreened. All electrons are taken to have one mean free path λ, which isn't calculated. Correlations that make electrons heavier are left out.", "The remaining notes are on the crystal's structure and ground state.", "Pr is calculated as trivalent, with its 4f electrons held in the core, so their moment and levels are left out. Its PAW file is pslibrary's, regenerated with an added f projector that was set by agreement with VASP.", "The ground state's values with spin–orbit coupling are our DFT code's without it, plus the changes that VASP finds in r²SCAN, since our DFT code can't add it with our PAW files that hold 4f electrons in the core."], "caution": "The crystal's structure or ground state is in some doubt; see the notes after the results.", "structure": {"cell": {"a": 7.227, "b": 4.519, "c": 7.821}, "sites": [["Pr", "4c", 0.031, 0.25, 0.1803], ["Pt", "4c", 0.2864, 0.25, 0.8873], ["Al", "4c", 0.1428, 0.25, 0.5669]], "relaxed_in": "r²SCAN", "starting_structure": "a calculated one from the Materials Project"}, "values": {"plasma_frequency_eV": 3.1, "rms_fermi_velocity_1e5_m_per_s": 3.58, "resistivity_times_mean_free_path_1e-16_ohm_m2": 20.9, "lowest_plasma_frequency_eV": 2.57, "highest_plasma_frequency_eV": 3.43, "resistivity_times_mean_free_path_along_best_axis_1e-16_ohm_m2": 18.0, "resistivity_times_mean_free_path_along_worst_axis_1e-16_ohm_m2": 25.8}, "ground_state": {"method": "r²SCAN", "program": "our DFT code", "energy_above_hull_meV_per_atom": 0, "magnetic_order_without_4f_moments": "none"}, "notes_on_the_results": {"notes": ["The plasma frequency is 3.43 eV along b, 3.25 along a and 2.57 along c, with a root mean square of 3.10. On their own k-mesh, these sums have 0.61 states per eV and atom at the Fermi level.", "The resistivity times λ is 18.0 × 10⁻¹⁶ Ω m² along b, 20.2 along a and 25.8 along c, with a harmonic mean of 20.9.", "The remaining notes are on the crystal's structure and ground state.", "Learned potentials relaxed some other structures of this formula and put them higher, and DFT didn't calculate them, so one may still be lower."]}, "run_times": {"this_property": ["Our DFT code, r²SCAN single point with band energies, 7 runs (12 atoms, 168 k-points): from 10 s (bands at 63 k-points) to 24 s (bands at 959 k-points) on 16 vCPUs, summing to 2.1 min.", "BoltzTraP2, band interpolation and Boltzmann transport, 4 runs (12 atoms, 8 bands): from 4 s (156 irreducible k-points) to 9 s (959 irreducible k-points) on 4 vCPUs (AMD EPYC), summing to 24 s.", "Together these used 36 vCPU-minutes."]}}